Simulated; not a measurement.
{"formula": "Lu6WO12", "space_group": "R-3", "property": "band gap under pressure", "method": {"name": "r²SCAN, from cells of slightly less and more volume with the shape and atoms relaxed, at 0 K", "program": "dft", "known_error": "In our tests of r²SCAN on nine mostly stiff crystals without moments, the gap's dE/d ln V was on average 1.0 eV from the measured one and its dE/dP 7 meV per GPa, though a soft crystal's error per GPa can be many times that."}, "notes": ["The slopes leave out spin–orbit coupling, which can change them.", "The remaining notes are on the crystal's structure and ground state.", "In a wide-gap oxide of Ti, V, Nb, Ta, Mo or W, the gap in r²SCAN is typically 0 to 15% below the measured edge of absorption, by our tests.", "With spin–orbit coupling a gap in r²SCAN is usually too narrow, so it needn't be nearer the real one than the gap without."], "values": {"gap_slope_with_pressure_meV_per_GPa": -22.0, "gap_slope_with_log_volume_eV": 3.65, "least_direct_gap_slope_with_log_volume_eV": 3.52, "hydrostatic_bulk_modulus_GPa": 166}, "structure": {"cell": {"a": 9.601, "c": 9.118}, "sites": [["Lu", "18f", 0.0395, 0.2535, 0.6422], ["W", "3a", 0, 0, 0], ["O", "18f", 0.0301, 0.2209, 0.3981], ["O", "18f", 0.0338, 0.1836, 0.8852]], "relaxed_in": "r²SCAN", "starting_structure": "a calculated one from the Alexandria database"}, "ground_state": {"method": "r²SCAN", "program": "dft", "energy_above_hull_meV_per_atom": 0, "band_gap_eV": 3.05, "band_gap_with_spin_orbit_eV": 2.81, "magnetic_order": "none"}, "notes_on_the_results": {"notes": ["With 2% less and more volume (steps of 0.02 in ln V), and the shape and atoms relaxed, the pressure changes by +3.47 and −3.16 GPa, which is a bulk modulus of 166 GPa. Each 1% of volume changes a by 0.34% and c by 0.32%.", "The r²SCAN gap changes by −70 meV when squeezed and by +76 meV when stretched, so dE/d ln V is 3.65 eV and dE/dP is −22.0 meV per GPa.", "The least direct gap changes by −67 meV when squeezed and by +74 meV when stretched, so its dE/d ln V is 3.52 eV and its dE/dP is −21.2 meV per GPa."]}, "run_times": {"this_property": ["r²SCAN relaxation in a fixed cell, 5 runs (19 atoms, 160 k-points): from 13 s (2 steps) to 20 s (5 steps) on 16 vCPUs (AMD EPYC), summing to 87 s.", "r²SCAN single point with band energies, 3 runs (19 atoms, 54 k-points, bands at 43 k-points): 5 to 8 s each on 16 vCPUs (AMD EPYC), summing to 21 s.", "Together these used 29 vCPU-minutes."]}}